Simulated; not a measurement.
{"formula": "HgBeS2", "space_group": "I-42d", "property": "band gap", "method": {"name": "HSE06, without phonons or spin–orbit coupling, but for the values that name the coupling", "program": "dft", "known_error": "In our tests on 150 semiconductors to which it gave 1 to 4 eV, HSE06 missed the measured gap by 0.3 eV on average, and was up to about 1 eV too narrow in ionic ones."}, "notes": ["The change that spin–orbit coupling makes to the gap is from HSE06 made self-consistent with it."], "structure": {"cell": {"a": 5.481, "c": 10.228}, "sites": [["Hg", "4a", 0, 0, 0], ["Be", "4b", 0, 0, 0.5], ["S", "8d", 0.3182, 0.25, 0.125]], "relaxed_in": "r²SCAN", "starting_structure": "a calculated one from the Alexandria database"}, "values": {"band_gap_eV": 2.49, "gap_type": "direct", "valence_top_at": "Γ", "conduction_bottom_at": "Γ", "least_direct_gap_eV": 2.49, "band_gap_with_spin_orbit_eV": 2.49, "least_direct_gap_with_spin_orbit_eV": 2.49}, "ground_state": {"method": "r²SCAN", "program": "dft", "energy_above_hull_meV_per_atom": 45, "band_gap_eV": 1.89, "band_gap_with_spin_orbit_eV": 1.88, "magnetic_order": "none"}, "run_times": {"this_property": ["HSE06 single point with band energies (8 atoms, 75 k-points, bands at 1 k-point): 17 s on 16 vCPUs (AMD EPYC).", "HSE06 single point (8 atoms, 3×3×3 k-mesh): 5 s on 16 vCPUs (AMD EPYC).", "HSE06+SOC single point (8 atoms, 3×3×3 k-mesh): 26 s on 16 vCPUs (AMD EPYC).", "Together these used 13 vCPU-minutes."]}}